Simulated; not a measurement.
{"formula": "Ag3MnCl2F6", "space_group": "C2/m", "property": "electric field gradients and quadrupole couplings", "method": {"name": "r²SCAN+U (U = 1.7 eV on Mn)", "program": "dft", "known_error": "In our tests on 74 crystals, none a known magnet or with a U, 83 quadrupole couplings lay typically 10% from the measured ones, but small ones can be far off, and in four salts with nearly degenerate d orbitals Fe's Mössbauer splittings were mostly 1.6 to 3 times too large."}, "notes": ["The gradients are for atoms at rest. Vzz is the tensor's principal value of largest size. A coupling is the size of eQVzz/h, for the isotope's tabulated quadrupole moment Q (Stone, IAEA, INDC(NDS)-0833, 2021). A site's number counts its element's sites in the structure's order.", "The remaining notes are on the crystal's structure and ground state.", "r²SCAN+U can choose the wrong magnetic order, or give one to a crystal that really has none."], "caution": "Some of these results are doubtful; see the notes after them.", "values": {"sites": {"Ag1": {"Vzz_1e21_V_per_m2": 4.57, "asymmetry": 0.23}, "Ag2": {"Vzz_1e21_V_per_m2": 5.75, "asymmetry": 0.88}, "Mn": {"Vzz_1e21_V_per_m2": -1.81, "asymmetry": 0.43, "isotope": "55Mn", "quadrupole_coupling_size_MHz": 14.4, "highest_NQR_line_MHz": 4.19}, "Cl": {"Vzz_1e21_V_per_m2": 14.3, "asymmetry": 0.33, "Vzz_axis": "at 28° to its shortest bond (to Ag)", "isotope": "35Cl", "quadrupole_coupling_size_MHz": 28.3, "highest_NQR_line_MHz": 14.4}, "F1": {"Vzz_1e21_V_per_m2": 12.3, "asymmetry": 0.14}, "F2": {"Vzz_1e21_V_per_m2": 13.4, "asymmetry": 0.42}}}, "structure": {"cell": {"a": 12.62, "b": 6.351, "c": 4.723, "beta": 91.96}, "sites": [["Ag", "2a", 0, 0, 0], ["Ag", "4f", 0.25, 0.25, 0.5], ["Mn", "2d", 0, 0.5, 0.5], ["Cl", "4i", 0.1858, 0, 0.858], ["F", "4i", 0.3815, 0, 0.2748], ["F", "8j", 0.0614, 0.2938, 0.2915]], "relaxed_in": "r²SCAN+U (U = 1.7 eV on Mn)", "starting_structure": "a calculated one from the Alexandria database"}, "ground_state": {"method": "r²SCAN+U", "program": "dft", "energy_above_hull_meV_per_atom": 0, "magnetic_order": "antiferromagnetic", "kind_of_order_is_decided_in_this_method": false}, "notes_on_the_results": {"notes": ["By Löwdin's projections, Cl's p orbital along the axis of Vzz holds 1.69 electrons, and the two across it 1.89 each on average. These counts move charge from anions to cations, so they compare only between sites with like neighbours, and to about 0.03 electron. In our tests an imbalance of under 0.2 electron followed the gradient poorly.", "At Ag1, Ag2, Mn, F1 and F2, a coarser mesh of k-points may change the gradient by up to a quarter, or by 0.04 × 10²¹ V/m² where it is small.", "The gradients are those of the magnetic state, whose order, uneven filling of the orbitals or slight distortion can give a site a gradient or an asymmetry that the structure's symmetry forbids. Where it makes a site's atoms differ, the largest is given. Vzz runs from +4.80 to +5.75 at Ag2. An NQR line leaves out the hyperfine field of that order, which would split it.", "Where the asymmetry is near 1, Vzz's sign and axis say little.", "The remaining notes are on the crystal's structure and ground state.", "The magnetic order is undecided, since the lowest states are too close to rank with confidence.", "In its magnetic order, a distortion strains the crystal by up to 0.5% and shifts atoms by up to 0.01 Å, which is averaged out in the structure that is given.", "The electrons with a U may settle in several states, and this is the lowest that a search found in this cell.", "The ground state's Fermi level lies about 0.4 eV below a gap of about 1.4 eV, with 2 holes between them for every 24 atoms.", "The crystal comes out as a metal with its U, which suits insulators: a U favours moments, and an order of charges or orbitals that would open a gap can be missed."]}, "run_times": {"this_property": ["r²SCAN+U single point with electric field gradients (24 atoms, 576 k-points, spin-polarised): 4.0 min on 32 vCPUs (Intel Xeon).", "r²SCAN+U single point with electric field gradients (24 atoms, 252 k-points, spin-polarised): 2.4 min on 16 vCPUs (Intel Xeon).", "r²SCAN+U single point (24 atoms, 256 k-points, spin-polarised): 2.9 min on 16 vCPUs (Intel Xeon).", "Together these used 3.5 vCPU-hours."]}}